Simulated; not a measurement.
{"material": "amorphous SiO₂/largely crystalline HfO₂ with an oxide layer of Li, at 10.9×10¹⁴ cations/cm²", "family": "thinner and thicker dipole layers between amorphous silica and largely crystalline hafnia", "design": {"dopant": "Li", "codopant": null, "share": 50, "cations": 12}, "added_cations_1e14_per_cm2": {"Li": 10.88}, "method": "Learned potentials made this structure. NEP89 quenched the two films, and PET-MAD relaxed them, and then, with every mass set to 25 u, melted the middle of the stack at 5000 K, held it at 3200 K for 4.5 ps, cooled it to 1400 K in 9 ps and then to 100 K, and relaxed it. r²SCAN at 500 eV (PAW, Γ point, dipole correction) then relaxed it for up to 12 steps, towards 0.12 eV/Å. Atoms tagged 0 stayed where the potentials put them, and those tagged 2 moved as one body. The undoped stacks' and crystalline oxides' values were calculated beforehand in the DFT code, with the same PAW files. A threshold shift is the vacuum step of a blank, which is the same stack with a layer of HfO₂, less this stack's. The blank's layer has as many cations as this one. What HSE06 adds to the blank is taken from a blank with eight. No cell was tested for whether bonds still join the silica to the hafnia.", "check_against_measurements": "At this dose the method failed its check. With La, Al and Y, mean shifts from the blank were 0.37 V off, where predicting no shift gives 0.29, though the three came out in the measured order. From the stack with no layer, which wasn't the check's zero, they were 0.20 V off. The measured values were interpolated or scaled from other doses, and the other elements and quantities are unchecked at this one. No measured shift was compared for Li.", "limits": "There is no silicon channel, gate metal or fixed charge, and the layer was put at the interface by hand. The potentials have no explicit long-range electrostatics. PET-MAD's energies favour large dipoles more than r²SCAN's do, so it probably exaggerates differences between layers. The slab's free faces can set its gap. The melt's height is fixed by an assumed volume for each oxide, which the added thickness mostly repeats.", "note": "This is one small glass. Its step scatters from glass to glass by 0.6 to 1.2 V, depending on the layer, so only the mean of many is a prediction. A state's shares are as the DFT code divides it among the atoms, and another division would give other shares.", "zero_of_the_shifts": "The blank only adds HfO₂ to HfO₂, which should shift nothing, yet its vacuum step lies 0.41 ± 0.05 V from that of the stack with no layer, for an unknown cause. So the zero of these shifts is unsure by about that much, and those from the blank were mostly more negative than the measured ones.", "threshold_shift_of_all_cells_V": {"mean": -1.073, "standard_error": 0.085, "cells": 125, "mean_from_the_stack_with_no_layer": -0.671}, "r2SCAN": {"vacuum_step_hafnia_less_silica_eV": -1.497, "slab_gap_eV": 3.446, "highest_filled_state_shares": {"O": 0.92, "Si": 0.03, "Hf": 0.0, "Li": 0.05}, "lowest_empty_state_shares": {"O": 0.39, "Si": 0.0, "Hf": 0.61, "Li": 0.0}, "threshold_shift_V": -0.251, "largest_force_left_eV_per_angstrom": 0.101, "dopants": {"Li": {"effective_coordination_number": 3.02, "oxygen_bond_angstrom": 1.929, "share_of_its_oxygens_on_Si": 0.7, "share_of_its_oxygens_on_Hf": 0.43}}, "Si_O_Si_bridges": 40, "oxygens_on_one_Si": 16, "O_O_bonds": 0}, "structure_from_the_learned_potentials": {"cell_angstrom": [10.5, 10.5, 28.0], "elements": "O Si O O O Si Si Si Si O O Si O O O O Si O O O O O O Si O Si O O O O O Si O O O O Si O O Si O O Si O Si Si O O O Si Si Si Si O Si Si O Si O O O Si Si O O O O O O O O O O Hf O O O Hf Hf Hf O O O Hf O O O O Hf Hf Hf Hf O Hf Hf O O O O O Hf Hf O O O Hf Hf Hf O O O O O O O Hf O O O O O O O Hf O O Hf Hf Hf O O Hf O O O O Hf O O O O O O Hf Li Li Li O Li O O Li Li Li Li Li Li Li O O Li O", "tags": "100111011111110000011000110101110111101010111000010100011101000001110001222211122121211111112122112221212221222211121112211212122111221122112212111111111111111111", "positions_angstrom": [[4.371, 10.318, 11.96], [4.524, 10.298, 5.876], [1.972, 4.996, 6.422], [3.046, 10.426, 9.699], [4.784, 3.786, 10.626], [1.999, 2.201, 13.116], [3.104, 3.962, 6.992], [10.126, 5.618, 15.624], [5.673, 9.528, 11.367], [0.71, 7.744, 10.68], [8.782, 5.816, 14.838], [1.099, 8.165, 12.239], [1.171, 3.483, 12.699], [9.434, 3.929, 11.106], [4.598, 0.019, 7.514], [3.506, 0.895, 5.213], [0.924, 6.164, 6.887], [7.426, 4.479, 6.269], [9.435, 8.549, 8.586], [10.444, 6.737, 16.802], [6.863, 0.128, 11.55], [1.912, 10.171, 6.818], [0.801, 6.593, 8.456], [9.848, 1.529, 6.22], [0.124, 8.194, 13.479], [4.944, 5.329, 14.295], [3.828, 8.836, 5.652], [0.88, 1.144, 13.851], [4.62, 3.964, 6.325], [2.334, 1.544, 11.618], [4.588, 6.284, 9.784], [10.207, 7.398, 9.477], [3.237, 8.404, 8.171], [9.156, 1.04, 12.333], [5.286, 5.295, 12.708], [3.283, 2.31, 14.027], [2.911, 0.081, 11.318], [7.57, 10.186, 7.469], [0.836, 5.52, 14.557], [2.565, 8.672, 6.696], [8.792, 8.837, 11.672], [9.697, 3.078, 6.627], [9.802, 1.451, 13.789], [5.983, 8.101, 11.936], [5.947, 4.141, 11.72], [2.15, 1.126, 6.096], [9.974, 0.565, 7.534], [9.91, 5.659, 6.503], [6.497, 2.114, 6.856], [4.743, 4.776, 9.337], [7.138, 0.727, 6.286], [8.456, 10.335, 11.371], [8.919, 4.444, 6.975], [8.658, 4.427, 8.594], [4.135, 9.626, 8.799], [8.571, 4.863, 10.161], [5.394, 9.311, 9.72], [2.118, 6.482, 14.221], [6.092, 4.233, 8.471], [1.884, 9.54, 11.967], [2.488, 2.455, 6.992], [8.942, 10.105, 8.352], [6.124, 3.7, 6.928], [1.508, 7.546, 6.213], [8.492, 1.073, 5.441], [7.097, 5.008, 10.867], [8.822, 0.28, 9.819], [9.039, 6.446, 10.072], [3.309, 4.565, 8.458], [6.03, 0.002, 5.34], [0.724, 1.404, 5.363], [6.494, 2.922, 12.524], [3.657, 2.705, 20.969], [5.407, 3.822, 21.25], [0.16, 5.232, 20.768], [5.4, 5.193, 22.719], [1.801, 6.403, 18.598], [6.926, 0.103, 18.739], [7.359, 5.181, 18.632], [7.16, 1.239, 22.36], [7.158, 10.482, 20.778], [5.366, 4.012, 15.104], [1.906, 10.442, 22.732], [5.577, 2.785, 16.737], [7.155, 7.956, 20.961], [2.225, 7.001, 12.679], [5.468, 4.353, 19.005], [5.709, 9.172, 15.024], [2.06, 7.924, 17.314], [3.705, 10.457, 18.656], [0.092, 5.287, 18.63], [3.513, 5.014, 18.527], [3.646, 5.233, 20.769], [9.007, 2.555, 16.375], [8.911, 3.82, 21.253], [8.904, 5.195, 22.72], [1.755, 3.985, 19.106], [9.046, 0.678, 15.015], [8.913, 10.443, 22.73], [5.408, 10.443, 22.733], [5.405, 9.073, 21.26], [5.384, 7.873, 16.488], [3.654, 10.481, 20.776], [5.986, 1.453, 15.363], [0.16, 2.706, 20.971], [3.651, 6.484, 22.354], [1.908, 3.823, 21.257], [0.398, 0.116, 18.592], [0.159, 10.483, 20.772], [0.154, 7.957, 20.964], [5.411, 2.386, 22.78], [1.9, 7.636, 22.784], [8.951, 3.995, 19.147], [3.704, 9.182, 17.108], [5.398, 9.335, 19.243], [3.659, 1.236, 22.36], [7.703, 1.207, 17.243], [5.67, 6.561, 14.998], [7.36, 3.848, 16.973], [1.91, 2.385, 22.787], [5.405, 7.633, 22.782], [7.021, 6.721, 17.322], [8.989, 6.555, 18.874], [7.152, 6.486, 22.349], [10.206, 4.317, 16.694], [7.15, 5.232, 20.764], [7.186, 10.297, 15.525], [8.906, 9.074, 21.256], [0.16, 1.234, 22.36], [10.354, 1.704, 17.498], [3.986, 6.609, 17.408], [8.826, 8.089, 17.41], [7.162, 2.706, 20.966], [8.901, 7.635, 22.781], [2.136, 1.125, 18.496], [3.646, 3.545, 17.136], [1.903, 9.074, 21.257], [3.653, 7.956, 20.97], [5.252, 1.291, 18.274], [8.59, 8.665, 15.528], [1.904, 5.194, 22.731], [8.909, 2.386, 22.787], [8.875, 9.564, 18.986], [0.153, 6.487, 22.354], [1.739, 2.682, 17.712], [10.417, 9.286, 15.016], [8.228, 2.742, 12.052], [1.972, 9.181, 19.133], [2.86, 6.765, 9.281], [3.331, 5.419, 14.438], [0.314, 9.193, 17.17], [7.586, 7.472, 11.232], [3.21, 3.663, 15.221], [10.196, 4.374, 13.157], [0.605, 3.095, 11.02], [7.178, 5.514, 15.628], [5.164, 2.044, 13.67], [8.863, 7.692, 13.835], [9.394, 2.948, 14.323], [6.902, 9.233, 17.278], [4.791, 6.8, 11.568], [2.235, 7.616, 15.353]]}, "structure_after_r2SCAN": {"cell_angstrom": [10.5, 10.5, 28.0], "elements": "O Si O O O Si Si Si Si O O Si O O O O Si O O O O O O Si O Si O O O O O Si O O O O Si O O Si O O Si O Si Si O O O Si Si Si Si O Si Si O Si O O O Si Si O O O O O O O O O O Hf O O O Hf Hf Hf O O O Hf O O O O Hf Hf Hf Hf O Hf Hf O O O O O Hf Hf O O O Hf Hf Hf O O O O O O O Hf O O O O O O O Hf O O Hf Hf Hf O O Hf O O O O Hf O O O O O O Hf Li Li Li O Li O O Li Li Li Li Li Li Li O O Li O", "tags": "100111011111110000011000110101110111101010111000010100011101000001110001222211122121211111112122112221212221222211121112211212122111221122112212111111111111111111", "positions_angstrom": [[4.409, 10.31, 11.938], [4.524, 10.298, 5.876], [1.972, 4.996, 6.422], [3.048, 10.432, 9.676], [4.828, 3.787, 10.621], [2.193, 2.342, 12.994], [3.104, 3.962, 6.992], [10.354, 5.657, 15.512], [5.709, 9.513, 11.352], [0.805, 7.778, 10.632], [8.995, 5.86, 14.753], [1.236, 8.195, 12.177], [1.443, 3.665, 12.558], [9.6, 3.964, 11.066], [4.598, 0.019, 7.514], [3.506, 0.895, 5.213], [0.924, 6.164, 6.887], [7.426, 4.479, 6.269], [9.435, 8.549, 8.586], [10.689, 6.768, 16.686], [6.911, 0.096, 11.576], [1.912, 10.171, 6.818], [0.801, 6.593, 8.456], [9.848, 1.529, 6.22], [0.303, 8.15, 13.444], [5.146, 5.362, 14.223], [3.828, 8.836, 5.652], [1.056, 1.3, 13.7], [4.62, 3.964, 6.325], [2.48, 1.631, 11.519], [4.596, 6.283, 9.767], [10.247, 7.427, 9.474], [3.237, 8.404, 8.171], [9.243, 1.045, 12.283], [5.468, 5.297, 12.644], [3.474, 2.384, 13.916], [2.967, 0.128, 11.283], [7.57, 10.186, 7.469], [1.051, 5.565, 14.438], [2.565, 8.672, 6.696], [8.87, 8.841, 11.704], [9.697, 3.078, 6.627], [9.969, 1.507, 13.679], [6.018, 8.076, 11.896], [6.047, 4.108, 11.662], [2.15, 1.126, 6.096], [9.974, 0.565, 7.534], [9.91, 5.659, 6.503], [6.497, 2.114, 6.856], [4.752, 4.775, 9.329], [7.138, 0.727, 6.286], [8.503, 10.329, 11.369], [8.919, 4.444, 6.975], [8.658, 4.427, 8.594], [4.135, 9.626, 8.799], [8.674, 4.871, 10.148], [5.402, 9.317, 9.712], [2.329, 6.525, 14.102], [6.092, 4.233, 8.471], [1.896, 9.638, 11.943], [2.488, 2.455, 6.992], [8.942, 10.105, 8.352], [6.124, 3.7, 6.928], [1.508, 7.546, 6.213], [8.492, 1.073, 5.441], [7.203, 4.959, 10.83], [8.821, 0.268, 9.816], [9.106, 6.462, 10.096], [3.309, 4.565, 8.458], [6.03, 0.002, 5.34], [0.724, 1.404, 5.363], [6.611, 2.876, 12.436], [3.925, 2.709, 20.838], [5.675, 3.826, 21.119], [0.428, 5.236, 20.637], [5.668, 5.196, 22.588], [2.056, 6.407, 18.459], [7.18, 0.137, 18.615], [7.618, 5.202, 18.504], [7.428, 1.243, 22.228], [7.425, 10.486, 20.646], [5.579, 4.056, 15.039], [2.174, 10.446, 22.6], [5.825, 2.822, 16.643], [7.422, 7.96, 20.829], [2.434, 7.074, 12.562], [5.731, 4.356, 18.878], [5.968, 9.206, 14.896], [2.321, 7.947, 17.191], [3.967, 10.467, 18.53], [0.355, 5.292, 18.5], [3.77, 5.035, 18.405], [3.913, 5.236, 20.637], [9.255, 2.592, 16.273], [9.178, 3.824, 21.122], [9.172, 5.199, 22.589], [2.015, 3.995, 18.982], [9.305, 0.717, 14.942], [9.18, 10.447, 22.598], [5.675, 10.447, 22.602], [5.672, 9.077, 21.129], [5.626, 7.925, 16.374], [3.922, 10.485, 20.645], [6.223, 1.492, 15.272], [0.427, 2.709, 20.84], [3.918, 6.488, 22.222], [2.175, 3.827, 21.125], [0.661, 0.131, 18.448], [0.427, 10.487, 20.641], [0.421, 7.961, 20.832], [5.679, 2.389, 22.648], [2.167, 7.64, 22.652], [9.207, 3.998, 19.016], [3.964, 9.206, 16.975], [5.664, 9.341, 19.117], [3.926, 1.24, 22.228], [7.948, 1.271, 17.151], [5.889, 6.593, 14.907], [7.616, 3.894, 16.848], [2.178, 2.389, 22.656], [5.673, 7.637, 22.65], [7.269, 6.764, 17.223], [9.254, 6.561, 18.757], [7.42, 6.49, 22.218], [10.456, 4.347, 16.564], [7.418, 5.235, 20.633], [7.422, 10.338, 15.409], [9.173, 9.077, 21.125], [0.427, 1.238, 22.229], [10.611, 1.728, 17.378], [4.248, 6.641, 17.31], [9.063, 8.1, 17.294], [7.429, 2.71, 20.835], [9.168, 7.639, 22.649], [2.399, 1.126, 18.373], [3.882, 3.567, 17.033], [2.171, 9.077, 21.126], [3.92, 7.96, 20.838], [5.498, 1.304, 18.162], [8.834, 8.7, 15.433], [2.172, 5.197, 22.599], [9.176, 2.39, 22.655], [9.135, 9.575, 18.856], [0.421, 6.491, 22.222], [2.048, 2.69, 17.583], [10.642, 9.318, 14.942], [8.367, 2.772, 11.988], [2.239, 9.181, 19.009], [2.861, 6.76, 9.28], [3.534, 5.455, 14.342], [0.594, 9.232, 17.029], [7.648, 7.469, 11.256], [3.433, 3.697, 15.14], [10.382, 4.444, 13.016], [0.86, 3.271, 10.893], [7.388, 5.517, 15.529], [5.319, 1.996, 13.586], [9.039, 7.706, 13.777], [9.549, 3.005, 14.195], [7.138, 9.284, 17.151], [4.809, 6.782, 11.541], [2.484, 7.651, 15.234]]}, "run_times": ["melt and quench of 2 cells with the learned potential PET-MAD, 64 runs (162 atoms): 2,382 to 5,534 s each on 4 vCPUs (AMD EPYC, Intel Xeon).", "r²SCAN relaxation, 125 runs (162 atoms): 84 to 815 s each on 16 vCPUs (AMD EPYC, Intel Xeon).", "HSE06 single point, 4 runs (162 atoms): 413 to 590 s each on 16 vCPUs (AMD EPYC)."]}